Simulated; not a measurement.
{"formula": "KSrLaCl6", "space_group": "P-31c", "property": "relaxed structure and formation energy", "method": {"name": "r²SCAN+rVV10", "program": "dft"}, "notes": ["A learned potential took the relaxation's first steps, and DFT finished it. No distortion of lower symmetry was looked for, except any that an order of spins or orbitals brings, so the crystal may be unstable against one.", "The hull is built from a list of measured and predicted phases of these elements, in the same method. Most of those were relaxed by a learned potential and then loosely by DFT, which in a few left the potential's cell as it was.", "Our list of phases has no other structure of this formula, so none was compared.", "The gap of a halide in r²SCAN+rVV10 is typically 25 to 35% too narrow, by our tests."], "values": {"formation_energy_eV_per_atom": -2.682, "energy_above_hull_meV_per_atom": 101, "cohesive_energy_eV_per_atom": 4.35, "band_gap_eV": 5.19, "gap_is_direct": false, "least_direct_gap_eV": 5.2, "density_g_per_cm3": 2.64, "volume_Å3_per_atom": 33.39, "magnetic_order": "none", "dimensions_of_bonding": 3, "is_polar": false, "nearest_neighbours_Å": {"La–Cl": 2.8, "Sr–Cl": 2.89, "K–Cl": 3.12}, "neighbours": {"K": "6 Cl at 3.12 Å [KCl₆ octahedron, angles 84 to 96°]", "Sr": "6 Cl at 2.89 Å [SrCl₆ octahedron, angles 79 to 95°]", "La": "6 Cl at 2.80 Å [LaCl₆ octahedron, angles 83 to 94°]", "Cl": "1 La at 2.80 Å, 1 Sr at 2.89 Å and 1 K at 3.12 Å"}, "lowest_mixture_of_other_formulas": [{"formula": "KLaCl4", "space_group": "Pnma", "share_of_atoms": 0.667, "formation_energy_eV_per_atom": -2.708, "structure_is_from": "Alexandria"}, {"formula": "SrCl2", "space_group": "Pnma", "share_of_atoms": 0.333, "formation_energy_eV_per_atom": -2.932, "structure_is_by_analogy": true}], "energy_above_that_mixture_meV_per_atom": 101}, "structure": {"cell": {"a": 7.485, "c": 12.389}, "sites": [["K", "2b", 0, 0, 0], ["Sr", "2c", "1/3", "2/3", 0.25], ["La", "2d", "2/3", "1/3", 0.25], ["Cl", "12i", 0.0091, 0.3635, 0.628]], "relaxed_in": "r²SCAN+rVV10", "before_relaxation": {"source": "a calculated one from the Alexandria database", "space_group": "P-31c", "cell": {"a": 7.554, "c": 13.191}, "sites": [["K", "2b", 0, 0, 0], ["Sr", "2c", "1/3", "2/3", 0.25], ["La", "2d", "2/3", "1/3", 0.25], ["Cl", "12i", 0.0112, 0.367, 0.6342]]}}, "notes_on_the_results": {"notes": ["Through its 6 Cl, Sr shares edges with 3 La. Through its 6 Cl, La shares edges with 3 Sr. That count leaves out K.", "The formation energy is relative to bcc K, fcc Sr (ferromagnetic in r²SCAN+rVV10, unlike the real metal; the moments lower that metal by about 8 meV per Sr atom), double hcp La and Cl₂ molecules.", "The SrCl₂ in the mixture lies 9 meV per atom below a measured form, which is in space group Fm-3m (COD 1541509).", "No moments survive from a start with parallel spins.", "The band gap is indirect, from Γ to L. The least direct gap lies at Γ."], "on_the_method": {"known_error": "On compounds with a large volume per atom in our tests, it missed measured formation enthalpies by 0.06 eV per atom and volumes by 1.7% on average. Its competing phases and elements may have used any of our builds. Put on one zero, their energies agreed within 0.13 meV per atom in nine of ten, but about one magnetic run in fifty ended in another state."}}, "run_times": {"relaxation_and_ground_state": ["The learned potential PET-MAD, first guess at the structure, which DFT may not use (18 atoms): 7 s on 4 vCPUs (AMD EPYC).", "r²SCAN+rVV10 single point (18 atoms, 18 k-points, spin-polarised): 16 s on 4 vCPUs (Intel Xeon).", "r²SCAN+rVV10 single point (18 atoms, 75 k-points): 11 s on 16 vCPUs (Intel Xeon).", "r²SCAN+rVV10 relaxation (18 atoms, 18 k-points, 6 steps): 15 s on 16 vCPUs (Intel Xeon).", "r²SCAN+rVV10 single point with band energies, 2 runs (18 atoms, 18 k-points): 13 s (bands at 25 k-points) and 14 s (bands at 16 k-points) on 16 vCPUs (Intel Xeon).", "Together these used 16 vCPU-minutes."]}}